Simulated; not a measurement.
{"material": "amorphous Ni₅₅Ir₁₈P₁₈Ta₉", "nominal_atomic_percent": {"Ir": 18.0, "Ni": 55.0, "P": 18.0, "Ta": 9.0}, "how_its_cells_were_made": "The learned potential PET-MAD-S 1.6 cooled 6 melts of about 100 atoms (starting temperature 2200 to 2400 K) at 24 to 26 K/ps, with its pressure corrected to DFT's, to 45% of their starting temperature, and then to 300 K in a few ps. VASP, in r²SCAN at one k-point, without spin, then relaxed each glass's atoms and volume at 0 K. So fast a quench leaves more disorder than a real glass has, and the composition may really crystallise or unmix.", "cell": "Number 6 of 6. One cell's values scatter about the glass's.", "atoms_in_the_cell": {"Ir": 19, "Ni": 56, "P": 18, "Ta": 9}, "structure": {"method": "A learned potential's quench, relaxed in r²SCAN by VASP.", "cubic_cell_side_angstrom": 10.802, "positions_angstrom": {"Ir": [[6.34, 8.07, 5.17], [5.89, 1.4, 5.51], [5.53, 4.78, 8.86], [8.91, 5.02, 4.3], [5.13, 8.62, 9.38], [8.4, 1.81, 8.61], [8.74, 5.66, 7.08], [3.62, 8.4, 5.54], [10.16, 9.69, 5.84], [1.08, 7.77, 5.57], [4.04, 1.85, 3.4], [10.33, 4.53, 10.67], [10.62, 8.92, 10.21], [6.32, 5.0, 2.94], [3.59, 0.23, 8.38], [7.9, 8.94, 9.31], [2.54, 6.67, 3.65], [1.46, 3.01, 7.46], [4.16, 2.96, 7.19]], "Ni": [[0.25, 5.25, 8.19], [4.65, 6.14, 4.84], [4.94, 7.53, 2.86], [10.7, 2.79, 1.84], [5.12, 5.12, 0.65], [2.69, 3.06, 5.14], [4.16, 9.35, 1.03], [0.18, 1.25, 5.86], [3.72, 6.51, 9.97], [3.95, 2.9, 9.74], [1.26, 9.54, 7.79], [5.9, 1.21, 8.07], [2.51, 8.75, 9.84], [9.68, 10.41, 8.18], [6.35, 2.59, 10.0], [0.64, 0.78, 9.41], [2.74, 4.85, 8.57], [6.2, 9.85, 3.03], [4.96, 2.65, 1.2], [1.69, 10.21, 5.2], [7.05, 3.4, 6.87], [2.76, 0.42, 1.46], [8.96, 7.44, 5.23], [6.73, 6.7, 10.28], [9.62, 2.5, 4.36], [2.37, 2.81, 1.51], [10.25, 6.89, 1.22], [0.34, 0.3, 1.35], [1.56, 3.12, 10.07], [7.02, 0.77, 1.07], [9.65, 3.27, 6.9], [8.74, 9.66, 1.95], [1.09, 4.23, 3.6], [8.63, 2.61, 0.24], [1.47, 5.38, 1.56], [8.1, 9.71, 4.4], [6.84, 5.57, 5.47], [1.96, 7.14, 7.88], [4.31, 6.71, 7.56], [9.12, 0.25, 10.56], [3.47, 0.83, 5.73], [2.69, 7.48, 1.31], [8.3, 3.3, 2.49], [0.03, 6.72, 3.53], [5.15, 3.69, 4.83], [10.12, 0.18, 3.61], [5.53, 9.83, 7.06], [0.04, 5.52, 5.75], [8.17, 5.45, 1.05], [7.93, 9.26, 6.78], [1.25, 9.0, 3.08], [6.61, 8.81, 0.92], [9.21, 6.62, 9.63], [4.95, 0.49, 10.47], [7.64, 1.14, 3.54], [3.56, 9.98, 3.46]], "P": [[7.0, 0.23, 9.68], [9.92, 8.71, 3.61], [5.16, 4.94, 6.65], [7.35, 3.18, 4.55], [1.6, 9.34, 0.94], [2.64, 1.25, 10.29], [1.77, 0.74, 7.16], [9.14, 1.17, 1.88], [10.09, 4.91, 2.28], [3.01, 4.61, 0.15], [5.17, 10.09, 4.94], [5.02, 0.42, 1.87], [6.83, 3.73, 0.96], [10.44, 2.83, 9.04], [4.98, 7.36, 0.72], [3.49, 8.81, 7.78], [8.53, 7.92, 0.52], [0.48, 3.41, 5.43]], "Ta": [[8.03, 4.43, 9.19], [1.13, 6.58, 10.12], [2.5, 5.37, 6.03], [1.52, 1.41, 3.52], [8.36, 0.95, 6.14], [3.7, 4.52, 2.9], [7.6, 7.27, 3.06], [6.83, 7.14, 7.7], [10.16, 7.82, 7.68]]}}, "density": {"method": "The volume that VASP's r²SCAN gave after the learned potential's quench.", "known_error": "Against 31 measured amorphous metals it was 3% high on average, and its root-mean-square error in a change was 9%.", "g_per_cm3": 12.0}, "resistivity": {"method": "Calculated by the Kubo–Greenwood formula, in r²SCAN without spin, by our plane-wave PAW DFT code, at 500 eV on a shifted 3×3×3 mesh. The formula's delta function is broadened to a half-width of 0.1 eV at 1/e of its height. The conductivity is averaged over the axes. The structure is VASP's relaxed one, with no thermal motion, so the temperature enters only by the Fermi function. Spin–orbit coupling, localisation beyond the cell, and a real sample's impurities, voids and surfaces are left out.", "known_error": "It narrowly missed our bar on 93 measured amorphous metals with under 40% of Mn, Fe and Co. It was about 10% low on average, and the root-mean-square error of the logarithm was 26% (32% among films), against 53% for one constant. By a split made afterwards, the 71 that are based on transition metals give 21% against 28%, with 83% of clearly different pairs in the right order, where our bar is 85%. All ten that measure over 300 µΩ cm came out at 0.4 to 0.7 of that. Only one of the 93 held nitrogen, and none was a boride or phosphide of an early transition metal.", "at_300_k_microohm_cm": 155.0, "at_other_broadenings_microohm_cm": {"0.05 eV": 151.0, "0.2 eV": 153.0, "0.4 eV": 151.0}, "notes_on_the_results": {"cautions": ["Among the checked alloys that were calculated at 100 to 200 µΩ cm, one constant did as well as this method (22%), so a small difference from another such alloy may not be real."]}}, "density_of_states": {"method": "Our sums over the same levels, in r²SCAN without spin, by our plane-wave PAW DFT code, each broadened by exp(−x²/s²) with s = 0.15 eV, and counting both spins.", "known_error": "It wasn't checked against measurements. A measured Sommerfeld coefficient is larger than the bare one, by the electrons' coupling to vibrations and spins.", "at_the_fermi_level_per_ev_and_atom": 0.63}, "run_times": ["r²SCAN ground state and Kubo–Greenwood sums in our DFT code (102 atoms): 275 s on 16 vCPUs (AMD EPYC)."]}